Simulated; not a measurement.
{"material": "amorphous Ti₂Y₂O₇ on Si", "family": "amorphous insulators on silicon, germanium and other cubic channels", "design": {"channel": "Si", "host": "Ti", "guest": "Y", "share": 0.5, "nitrogen": 0}, "what": "one cell of amorphous Ti₂Y₂O₇", "formula": "Ti18Y18O63", "method": "Quenched from the melt with the learned potential PET-MAD, which also gave the vibrations, and relaxed with its cell in r²SCAN (our DFT code). The gap with vibrations is from one snapshot, so its difference from the gap at rest is noisy. A gap is at Γ. It passes over one filled level for every 20 anions, and up to as many empty ones that are spread over fewer than ten atoms. The optical permittivity is from r²SCAN in VASP.", "check_against_measurements": {"summary": "This method failed its check, against internal photoemission from one group on 12 channels and photoemission from seven groups on silicon. Between channels, a change in the insulator's conduction edge over the channel's valence edge was 0.68 eV off (root mean square), where 0.5 was allowed and predicting no change gives 0.70. A change of insulator was 0.69 eV off for electrons, against 0.64, and 0.87 for holes, against 0.92. Without silica, both were about twice as far off as predicting no change. Against internal photoemission, the conduction edges of insulators other than silica lay 0.5 eV too low on silicon, on average, and 0.5 eV too high on germanium. Barriers for holes were 0.7 eV too high on average, and Al₂O₃'s and HfO₂'s on silicon 0.9 to 2.3 eV too high. Nine of the alloy channels weren't compared, SiGe among them. The channel's gap, which the barrier for electrons subtracts, is unchecked, as are the density, the permittivity and the bonds.", "properties": {}}, "caveats": ["By our own rule, a cell is partly crystallised if its cations' strongest Bragg peak is over half a perfect crystal's. Glassy ones have 0.15 to 0.4 of it, and some lie between.", "The hybrid's gaps of these glasses can miss those of real films by about 2 eV either way. Silica's is 9.9 eV against a measured 8.9 (Afanas'ev and Stesmans, 2000)."], "quench_ps": 15.3, "partly_crystallised": false, "density_g_cm3": 4.371, "optical_permittivity_zz": 4.268, "gap_ev": {"r2scan": 3.44, "hse06": 4.641, "dielectric_dependent_pbe0": 5.26, "dielectric_dependent_pbe0_with_vibrations": 5.209}, "cations": {"Ti": {"anions_around": 5.278, "median_bond_angstrom": 1.895}, "Y": {"anions_around": 7.111, "median_bond_angstrom": 2.335}}, "largest_force_left_ev_angstrom": 0.031, "structure_from_learned_potential": {"lattice_angstrom": [[10.976, 0.0, 0.0], [0.0, 10.976, 0.0], [0.0, 0.0, 10.976]], "sites_fractional": [["Ti", 0.1779, 0.9984, 0.7227], ["O", 0.6169, 0.46, 0.2838], ["O", 0.1602, 0.6423, 0.8142], ["Y", 0.6715, 0.9518, 0.3523], ["Ti", 0.4864, 0.7653, 0.6837], ["Y", 0.8019, 0.1423, 0.1396], ["Y", 0.1574, 0.3066, 0.6333], ["Ti", 0.0546, 0.6561, 0.9749], ["O", 0.9486, 0.5666, 0.0682], ["O", 0.3391, 0.0343, 0.8116], ["O", 0.2173, 0.3671, 0.8353], ["Y", 0.543, 0.4341, 0.6633], ["O", 0.7881, 0.8221, 0.7616], ["O", 0.596, 0.646, 0.6836], ["O", 0.6566, 0.7642, 0.293], ["Y", 0.1089, 0.1037, 0.1589], ["Y", 0.4886, 0.708, 0.3626], ["O", 0.5102, 0.4663, 0.8495], ["Ti", 0.9628, 0.2429, 0.3834], ["Y", 0.1517, 0.8019, 0.2186], ["O", 0.9044, 0.6198, 0.5764], ["O", 0.1046, 0.5851, 0.2911], ["O", 0.3122, 0.0359, 0.5685], ["O", 0.983, 0.78, 0.347], ["Y", 0.4852, 0.1033, 0.6557], ["Ti", 0.3031, 0.5772, 0.5342], ["O", 0.4929, 0.2843, 0.1744], ["O", 0.3424, 0.5125, 0.6723], ["Y", 0.7319, 0.6478, 0.8463], ["Ti", 0.8453, 0.4264, 0.0495], ["Ti", 0.3241, 0.0068, 0.4064], ["O", 0.2359, 0.4077, 0.4709], ["O", 0.2213, 0.7105, 0.0435], ["O", 0.363, 0.2569, 0.7024], ["Ti", 0.1403, 0.4265, 0.3334], ["Ti", 0.7584, 0.4327, 0.3417], ["O", 0.9593, 0.3471, 0.9371], ["Ti", 0.656, 0.9314, 0.0538], ["O", 0.1337, 0.1532, 0.7564], ["O", 0.4393, 0.5293, 0.4471], ["Ti", 0.98, 0.6284, 0.4182], ["O", 0.9851, 0.418, 0.4319], ["O", 0.1735, 0.9518, 0.3514], ["O", 0.8603, 0.2785, 0.6241], ["O", 0.7824, 0.2498, 0.3879], ["Y", 0.3108, 0.8767, 0.9512], ["Y", 0.4303, 0.1076, 0.1281], ["O", 0.3462, 0.1456, 0.3214], ["O", 0.9447, 0.0965, 0.2945], ["O", 0.0289, 0.4574, 0.6915], ["O", 0.5693, 0.9124, 0.6805], ["O", 0.7192, 0.5306, 0.026], ["Y", 0.9173, 0.9257, 0.9072], ["O", 0.8504, 0.0459, 0.738], ["O", 0.7737, 0.4634, 0.7607], ["Y", 0.5589, 0.3902, 0.0258], ["Ti", 0.7002, 0.2361, 0.5427], ["O", 0.4912, 0.9329, 0.0249], ["O", 0.2075, 0.217, 0.0187], ["O", 0.0866, 0.9108, 0.6205], ["O", 0.6619, 0.0748, 0.5356], ["O", 0.3223, 0.6964, 0.2597], ["O", 0.4046, 0.7433, 0.8249], ["O", 0.0012, 0.7941, 0.0629], ["O", 0.2837, 0.4313, 0.2389], ["O", 0.2478, 0.9674, 0.1198], ["Y", 0.9989, 0.9625, 0.4592], ["O", 0.6397, 0.242, 0.7143], ["Ti", 0.0473, 0.6217, 0.6956], ["Ti", 0.1232, 0.3512, 0.9673], ["O", 0.7378, 0.2904, 0.0013], ["Ti", 0.2898, 0.5727, 0.148], ["O", 0.1338, 0.6351, 0.5401], ["Ti", 0.3126, 0.204, 0.8537], ["O", 0.4643, 0.9172, 0.3784], ["O", 0.1706, 0.4996, 0.0262], ["O", 0.3859, 0.7346, 0.5489], ["Y", 0.4384, 0.3445, 0.3471], ["O", 0.6157, 0.0606, 0.1877], ["O", 0.7924, 0.9277, 0.1817], ["Y", 0.3328, 0.554, 0.8721], ["O", 0.4222, 0.5481, 0.0641], ["O", 0.9436, 0.669, 0.8416], ["O", 0.7186, 0.4367, 0.5182], ["O", 0.8497, 0.3582, 0.2014], ["O", 0.734, 0.0388, 0.9589], ["O", 0.1272, 0.9181, 0.8606], ["O", 0.5358, 0.2753, 0.5107], ["Ti", 0.7516, 0.9387, 0.6566], ["O", 0.087, 0.2831, 0.2629], ["O", 0.4451, 0.2171, 0.9443], ["Ti", 0.857, 0.4482, 0.6235], ["O", 0.8122, 0.9017, 0.5054], ["O", 0.9624, 0.0861, 0.0309], ["Y", 0.8222, 0.7267, 0.1761], ["O", 0.8421, 0.583, 0.3288], ["O", 0.7272, 0.7855, 0.0011], ["Y", 0.8087, 0.2235, 0.8228], ["O", 0.0508, 0.1725, 0.4994]]}, "structure_after_r2scan": {"lattice_angstrom": [[10.903, -0.139, -0.113], [-0.139, 11.04, -0.017], [-0.113, -0.017, 10.954]], "sites_fractional": [["Ti", 0.1723, 0.9986, 0.728], ["O", 0.6153, 0.4575, 0.2806], ["O", 0.1627, 0.6448, 0.8175], ["Y", 0.6735, 0.9556, 0.3504], ["Ti", 0.4871, 0.7647, 0.6872], ["Y", 0.8052, 0.1449, 0.1387], ["Y", 0.1622, 0.3073, 0.6356], ["Ti", 0.0528, 0.6558, 0.9735], ["O", 0.955, 0.5645, 0.0711], ["O", 0.3359, 0.0298, 0.8081], ["O", 0.223, 0.3636, 0.8373], ["Y", 0.5419, 0.4325, 0.6614], ["O", 0.7925, 0.822, 0.7623], ["O", 0.5945, 0.6464, 0.6821], ["O", 0.6558, 0.7671, 0.2942], ["Y", 0.1181, 0.104, 0.1715], ["Y", 0.4884, 0.7116, 0.3682], ["O", 0.515, 0.4701, 0.8503], ["Ti", 0.9598, 0.2421, 0.389], ["Y", 0.152, 0.7998, 0.2182], ["O", 0.9056, 0.6171, 0.5761], ["O", 0.1015, 0.5873, 0.2941], ["O", 0.314, 0.0457, 0.558], ["O", 0.9828, 0.7804, 0.3476], ["Y", 0.485, 0.1017, 0.6561], ["Ti", 0.3042, 0.5748, 0.5346], ["O", 0.4887, 0.2847, 0.1713], ["O", 0.3401, 0.5083, 0.6732], ["Y", 0.731, 0.6458, 0.8454], ["Ti", 0.8478, 0.4265, 0.0488], ["Ti", 0.3246, 0.0109, 0.3997], ["O", 0.2344, 0.4076, 0.4711], ["O", 0.2202, 0.7091, 0.0458], ["O", 0.365, 0.2567, 0.7031], ["Ti", 0.1355, 0.4289, 0.3348], ["Ti", 0.7581, 0.4314, 0.3402], ["O", 0.9613, 0.3443, 0.9386], ["Ti", 0.656, 0.9318, 0.0522], ["O", 0.1333, 0.1537, 0.7599], ["O", 0.4427, 0.5297, 0.4515], ["Ti", 0.98, 0.6297, 0.4175], ["O", 0.9816, 0.4175, 0.4322], ["O", 0.1692, 0.9572, 0.344], ["O", 0.8576, 0.2782, 0.6223], ["O", 0.7784, 0.2491, 0.3854], ["Y", 0.3082, 0.873, 0.9501], ["Y", 0.432, 0.1058, 0.1244], ["O", 0.3375, 0.1475, 0.3096], ["O", 0.9417, 0.0967, 0.2996], ["O", 0.0321, 0.4559, 0.6911], ["O", 0.5708, 0.9126, 0.6826], ["O", 0.7236, 0.5325, 0.0278], ["Y", 0.9149, 0.9291, 0.9164], ["O", 0.85, 0.048, 0.7423], ["O", 0.7728, 0.4623, 0.7587], ["Y", 0.5614, 0.3932, 0.0282], ["Ti", 0.6954, 0.236, 0.5396], ["O", 0.4898, 0.9322, 0.023], ["O", 0.2125, 0.2154, 0.0229], ["O", 0.0929, 0.9077, 0.6161], ["O", 0.6591, 0.0746, 0.5347], ["O", 0.3229, 0.6969, 0.2615], ["O", 0.4076, 0.7416, 0.8282], ["O", 0.9992, 0.7928, 0.0617], ["O", 0.2794, 0.4352, 0.2407], ["O", 0.25, 0.9649, 0.1172], ["Y", 0.9996, 0.9633, 0.4578], ["O", 0.6367, 0.2433, 0.7113], ["Ti", 0.0504, 0.62, 0.6952], ["Ti", 0.1273, 0.3458, 0.968], ["O", 0.7367, 0.2917, 0.9984], ["Ti", 0.2909, 0.5734, 0.1471], ["O", 0.1359, 0.6336, 0.5416], ["Ti", 0.3136, 0.2024, 0.8531], ["O", 0.464, 0.9216, 0.3749], ["O", 0.1741, 0.4954, 0.024], ["O", 0.3853, 0.7343, 0.5513], ["Y", 0.4352, 0.3459, 0.3427], ["O", 0.6192, 0.0628, 0.1851], ["O", 0.7917, 0.9272, 0.179], ["Y", 0.3355, 0.5524, 0.8727], ["O", 0.4244, 0.5485, 0.0665], ["O", 0.9425, 0.6598, 0.8389], ["O", 0.7179, 0.4354, 0.5155], ["O", 0.8477, 0.3604, 0.2003], ["O", 0.7353, 0.0405, 0.9593], ["O", 0.1199, 0.9176, 0.8616], ["O", 0.5302, 0.273, 0.507], ["Ti", 0.7532, 0.938, 0.6588], ["O", 0.0816, 0.2841, 0.2659], ["O", 0.4498, 0.2125, 0.9418], ["Ti", 0.8574, 0.4478, 0.6233], ["O", 0.8121, 0.906, 0.5061], ["O", 0.9681, 0.0858, 0.0405], ["Y", 0.8173, 0.727, 0.1754], ["O", 0.8401, 0.583, 0.3265], ["O", 0.7256, 0.7869, 0.9985], ["Y", 0.8069, 0.2264, 0.8209], ["O", 0.0518, 0.1741, 0.5042]]}, "run_times": ["r²SCAN and HSE06 on the channel's crystal in our DFT code (8 atoms): 26 s on 16 vCPUs (Intel Xeon).", "melt, quench and vibrations of the glass with PET-MAD, 6 runs (99 atoms): 2,020 to 2,360 s each on 4 vCPUs (AMD EPYC).", "r²SCAN relaxation of the glass in our DFT code, 6 runs (99 atoms): 101 to 805 s each on 16 vCPUs (AMD EPYC, Intel Xeon).", "levels of the glass in our DFT code, once with HSE06 and twice with dielectric-dependent PBE0, 6 runs (99 atoms): 215 to 1,195 s each on 16 vCPUs (AMD EPYC, Intel Xeon).", "melt and quench of the insulator on the channel with PET-MAD, 10 runs (214 atoms): 1,303 to 2,255 s each on 16 vCPUs (AMD EPYC).", "r²SCAN relaxation of the stack in our DFT code, 10 runs (214 atoms): 120 to 254 s each on 16 vCPUs (AMD EPYC, Intel Xeon)."]}